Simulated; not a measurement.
{"material": "amorphous Al₀.₇Si₀.₃O₁.₆₅ on monolayer WS₂", "family": "amorphous insulators on monolayer channels", "design": {"channel": "WS2", "host": "Al", "guest": "Si", "share": 0.3, "nitrogen": 0}, "what": "one periodic stack of amorphous Al₀.₇Si₀.₃O₁.₆₅ and monolayer WS₂, with two interfaces", "formula": "Al36W12H8O88S24Si15", "method": "A stack is periodic, with one perfect trigonal prismatic sheet of 12 formula units between the two faces of a film of the insulator. The film was melted and quenched alone by the learned potential PET-MAD, with every mass set to 25 u, and four hydrogens on each face, which extra anions balance (two H₂O in an oxide). Restraints kept it within 21 Å, the anions apart, and each hydrogen on an anion near its face. That potential, with D3's dispersion, laid the sheet on the film and set the stack's height. Then r²SCAN+rVV10 relaxed its atoms for up to about eight steps at Γ, and r²SCAN at one other k-point lined up the sheet and the film's middle by the potentials at their atoms. The insulator's edges are medians over 6 cells of the glass alone, which PET-MAD quenched and r²SCAN relaxed. They are from PBE0 with 1/ε∞ of exact exchange, in one snapshot of PET-MAD's zero-point and 300 K vibrations. The sheet is cut from the 2H crystal, as r²SCAN+rVV10 relaxes that. Its edges are the free sheet's in HSE06, each moved as spin–orbit coupling moves r²SCAN's. The code is our DFT code, but for the crystal, the spin–orbit shifts and the glass's ε∞, which are VASP's.", "check_against_measurements": {"summary": "This method failed its check, against 20 barriers for holes by photoemission on MoS₂ and WS₂ of one or more layers. A change of insulator was 1.31 eV off (root mean square), where 0.5 was allowed and predicting no change gives 1.28. The values were 1.0 eV off, and the worst, one each of TiO₂ and ZnO, 2.5 eV. Three changes of channel on silica were 0.95 eV off, against 0.57. Six conduction edges by internal photoemission were from 0.4 eV too low to 1.4 eV too high. These figures are from before hydrogen was tethered to the anions in the melt. The channel's gap, which the barrier for electrons subtracts, is unchecked, as are the density, the permittivity and the bonds.", "properties": {}}, "caveats": ["The barriers rest on the dipoles of the film's faces, which the potential and the assumed amount of hydrogen set, and the standard errors leave that out. The potential feels no long-range field, and nothing keeps a film unpolarised. So a stack's barriers are for the film's middle, between faces whose own can differ by 2 eV. An insulator that is grown on a sheet may meet it quite differently, and its screening of the sheet's gap isn't included.", "A stack has a gap if r²SCAN gives it over 0.3 eV at its one k-point. The others are averaged in, and the mean is unsound if they are the majority.", "By our own rule, a cell is partly crystallised if its cations' strongest Bragg peak is over half a perfect crystal's. Glassy ones have 0.15 to 0.4 of it, and some lie between.", "The hybrid's gaps of these glasses can miss those of real films by about 2 eV either way. Silica's is 9.9 eV against a measured 8.9 (Afanas'ev and Stesmans, 2000).", "The quick quench leaves defects in some films, such as molecules of water, or silicon with under four anions."], "against_photoemission": "This very pair wasn't compared. In the check's Al₂O₃ on monolayer WS₂, the barrier for holes is 0.32 eV above one group's measured value. This design may miss by another amount.", "this_stack": {"electron_barrier_ev": 2.277, "hole_barrier_ev": 3.5, "r2scan_gap_at_one_k_point_ev": 2.448}, "mean_of_all_stacks": {"electron_barrier_ev": 1.896, "hole_barrier_ev": 3.88, "percent_with_a_gap": 100.0}, "partly_crystallised": false, "strongest_bragg_peak_of_the_cations": 0.236, "closest_pair_across_without_hydrogen": {"atoms": "S–O", "angstrom": 2.88}, "hydrogens_on_no_anion": 0, "oxygens_with_two_or_more_hydrogens": 2, "silicons_with_under_four_anions": 0, "quench_ps": 14.4, "structure_from_learned_potential": {"lattice_angstrom": [[10.97, 0.0, 0.0], [-5.485, 9.5, 0.0], [0.0, 0.0, 26.306]], "sites_fractional": [["W", 0.1728, 0.6522, 0.059], ["S", 0.8391, 0.3184, 0.9993], ["S", 0.8398, 0.3194, 0.1182], ["W", 0.3392, 0.9856, 0.06], ["S", 0.0064, 0.6537, 0.0001], ["S", 0.0064, 0.6513, 0.1187], ["W", 0.173, 0.1521, 0.06], ["S", 0.8413, 0.8208, 0.9997], ["S", 0.8381, 0.8184, 0.1181], ["W", 0.3401, 0.4867, 0.0591], ["S", 0.0075, 0.1515, 0.0001], ["S", 0.0054, 0.1528, 0.1187], ["W", 0.5068, 0.8195, 0.0588], ["S", 0.1734, 0.486, 0.9995], ["S", 0.1715, 0.4852, 0.1177], ["W", 0.5068, 0.3192, 0.0594], ["S", 0.1723, 0.9845, 0.0015], ["S", 0.1732, 0.9862, 0.1197], ["W", 0.6734, 0.6525, 0.0583], ["S", 0.3394, 0.3189, 0.0006], ["S", 0.3412, 0.3216, 0.1189], ["W", 0.8392, 0.986, 0.0592], ["S", 0.5059, 0.6527, 0.9992], ["S", 0.5086, 0.6541, 0.1175], ["W", 0.673, 0.1528, 0.0592], ["S", 0.3394, 0.8201, 1.0], ["S", 0.3396, 0.8176, 0.1184], ["W", 0.8394, 0.4853, 0.0588], ["S", 0.5049, 0.1517, 0.0002], ["S", 0.507, 0.1529, 0.1189], ["W", 0.0063, 0.819, 0.06], ["S", 0.6722, 0.4846, 0.9994], ["S", 0.6733, 0.4866, 0.1182], ["W", 0.0056, 0.3187, 0.0587], ["S", 0.6732, 0.9864, 0.9996], ["S", 0.672, 0.9863, 0.1183], ["Al", 0.6622, 0.7133, 0.7941], ["O", 0.4074, 0.5714, 0.3864], ["O", 0.9757, 0.1174, 0.2937], ["O", 0.1981, 0.3748, 0.4481], ["O", 0.4264, 0.1471, 0.2604], ["Al", 0.3382, 0.9911, 0.5727], ["Al", 0.8359, 0.2422, 0.5982], ["O", 0.2771, 0.1118, 0.8093], ["Si", 0.4406, 0.667, 0.7197], ["Al", 0.1644, 0.3207, 0.5971], ["Si", 0.3943, 0.6948, 0.4141], ["O", 0.4603, 0.4583, 0.2758], ["O", 0.7969, 0.5068, 0.6004], ["Al", 0.3219, 0.4147, 0.6888], ["O", 0.793, 0.9415, 0.2203], ["O", 0.8929, 0.4322, 0.2961], ["O", 0.8652, 0.5184, 0.787], ["Al", 0.9965, 0.3872, 0.6789], ["O", 0.3072, 0.1034, 0.6094], ["O", 0.7205, 0.1974, 0.2295], ["Si", 0.8681, 0.9545, 0.2742], ["O", 0.005, 0.7356, 0.4438], ["O", 0.6008, 0.2995, 0.761], ["O", 0.215, 0.8939, 0.8701], ["O", 0.2373, 0.929, 0.3165], ["Al", 0.869, 0.1191, 0.3497], ["O", 0.0012, 0.43, 0.611], ["O", 0.6396, 0.5462, 0.7916], ["Si", 0.7654, 0.359, 0.3364], ["O", 0.1807, 0.9296, 0.5359], ["O", 0.8366, 0.8355, 0.7645], ["O", 0.9948, 0.3306, 0.7496], ["O", 0.8482, 0.9545, 0.6607], ["O", 0.8032, 0.2907, 0.6622], ["O", 0.7605, 0.8129, 0.4433], ["O", 0.3399, 0.2928, 0.7288], ["Al", 0.153, 0.2511, 0.314], ["O", 0.7412, 0.3774, 0.8752], ["O", 0.3007, 0.7506, 0.3862], ["O", 0.0885, 0.0418, 0.7336], ["Al", 0.0421, 0.844, 0.3226], ["O", 0.5572, 0.839, 0.3999], ["O", 0.1179, 0.5776, 0.8193], ["Si", 0.8638, 0.018, 0.6049], ["Al", 0.3267, 0.9145, 0.3726], ["O", 0.7948, 0.0617, 0.4134], ["Al", 0.5652, 0.8775, 0.331], ["O", 0.0579, 0.5581, 0.7088], ["O", 0.0105, 0.8057, 0.6921], ["Si", 0.3838, 0.9929, 0.2781], ["Al", 0.4519, 0.1196, 0.4662], ["O", 0.2354, 0.1295, 0.9073], ["O", 0.3439, 0.0337, 0.7166], ["Al", 0.1507, 0.887, 0.4708], ["Si", 0.0701, 0.3654, 0.4161], ["Al", 0.1368, 0.5143, 0.7605], ["Al", 0.9296, 0.8572, 0.4287], ["O", 0.473, 0.7518, 0.5713], ["O", 0.4512, 0.9513, 0.6064], ["Si", 0.6941, 0.9135, 0.4428], ["O", 0.5251, 0.3259, 0.5676], ["O", 0.136, 0.269, 0.8103], ["O", 0.8086, 0.4337, 0.3936], ["O", 0.1518, 0.3729, 0.6645], ["Al", 0.7683, 0.2264, 0.4224], ["Si", 0.7065, 0.4649, 0.7632], ["O", 0.1768, 0.6548, 0.2704], ["Al", 0.2879, 0.3207, 0.4867], ["Al", 0.4494, 0.2926, 0.2985], ["Al", 0.969, 0.6482, 0.7281], ["O", 0.9963, 0.5548, 0.5306], ["O", 0.3963, 0.8949, 0.2363], ["Si", 0.1906, 0.0243, 0.8584], ["Al", 0.7265, 0.4041, 0.6537], ["Al", 0.3878, 0.6091, 0.5292], ["O", 0.2034, 0.2571, 0.2319], ["O", 0.0441, 0.2538, 0.3694], ["O", 0.1796, 0.2188, 0.5395], ["O", 0.4582, 0.0316, 0.5213], ["Si", 0.8219, 0.4618, 0.5442], ["Al", 0.1262, 0.7408, 0.8354], ["O", 0.294, 0.2341, 0.3331], ["O", 0.778, 0.528, 0.7058], ["O", 0.5441, 0.7481, 0.7656], ["Si", 0.4218, 0.2662, 0.6141], ["O", 0.6174, 0.3403, 0.3212], ["O", 0.0806, 0.5068, 0.3857], ["Al", 0.1705, 0.9306, 0.7297], ["O", 0.2068, 0.7037, 0.5974], ["O", 0.4776, 0.9809, 0.3292], ["Al", 0.3776, 0.7758, 0.6234], ["Si", 0.8766, 0.9314, 0.8194], ["O", 0.2267, 0.4371, 0.2987], ["O", 0.2132, 0.4882, 0.5578], ["Al", 0.3401, 0.7143, 0.2462], ["Al", 0.3121, 0.4388, 0.2369], ["O", 0.0153, 0.6797, 0.3453], ["O", 0.0217, 0.9628, 0.8457], ["Al", 0.2041, 0.1894, 0.7716], ["O", 0.3477, 0.5908, 0.207], ["O", 0.4137, 0.2612, 0.474], ["Al", 0.403, 0.5452, 0.322], ["O", 0.6396, 0.9361, 0.495], ["O", 0.7727, 0.2137, 0.3515], ["Si", 0.1046, 0.5533, 0.573], ["Si", 0.9779, 0.2418, 0.8033], ["O", 0.437, 0.4836, 0.5118], ["O", 0.7462, 0.945, 0.3178], ["O", 0.5965, 0.1652, 0.4321], ["Al", 0.4499, 0.2113, 0.7229], ["O", 0.9774, 0.6303, 0.8773], ["O", 0.3314, 0.3453, 0.6245], ["O", 0.7291, 0.041, 0.5896], ["Al", 0.9271, 0.4692, 0.8423], ["O", 0.739, 0.8163, 0.8489], ["Al", 0.5623, 0.949, 0.5518], ["O", 0.3019, 0.9767, 0.4316], ["O", 0.5345, 0.2966, 0.6622], ["O", 0.926, 0.9521, 0.5659], ["Al", 0.9708, 0.588, 0.4045], ["O", 0.1029, 0.7836, 0.7731], ["O", 0.9915, 0.9174, 0.3697], ["O", 0.9744, 0.192, 0.603], ["O", 0.7313, 0.488, 0.5009], ["O", 0.9335, 0.3173, 0.4508], ["O", 0.874, 0.0726, 0.8023], ["O", 0.3917, 0.7574, 0.6869], ["O", 0.4615, 0.7211, 0.298], ["O", 0.9412, 0.8598, 0.2736], ["O", 0.7773, 0.2959, 0.5469], ["O", 0.2953, 0.5289, 0.7443], ["O", 0.4822, 0.5747, 0.6834], ["O", 0.9219, 0.3088, 0.8451], ["Al", 0.552, 0.4113, 0.5108], ["O", 0.3671, 0.6801, 0.4733], ["O", 0.0578, 0.9841, 0.4699], ["Al", 0.0627, 0.558, 0.3155], ["Al", 0.9286, 0.9082, 0.7062], ["Al", 0.0856, 0.0301, 0.5352], ["H", 0.8077, 0.8858, 0.195], ["H", 0.6332, 0.1987, 0.232], ["H", 0.7914, 0.2878, 0.2428], ["H", 0.1345, 0.2063, 0.206], ["H", 0.6807, 0.4182, 0.8704], ["H", 0.2343, 0.2151, 0.9003], ["H", 0.9773, 0.6493, 0.9133], ["H", 0.6875, 0.2791, 0.8671]]}, "structure_after_r2scan": {"lattice_angstrom": [[10.97, 0.0, 0.0], [-5.485, 9.5, 0.0], [0.0, 0.0, 26.306]], "sites_fractional": [["W", 0.1783, 0.6414, 0.0576], ["S", 0.8447, 0.3087, 0.9975], ["S", 0.845, 0.3082, 0.117], ["W", 0.3446, 0.9748, 0.0582], ["S", 0.0114, 0.6432, 0.9989], ["S", 0.0114, 0.6408, 0.1177], ["W", 0.1785, 0.1418, 0.0581], ["S", 0.8464, 0.8093, 0.998], ["S", 0.8433, 0.8082, 0.1171], ["W", 0.3453, 0.4765, 0.0576], ["S", 0.0124, 0.1413, 0.9978], ["S", 0.0109, 0.1422, 0.1171], ["W", 0.5118, 0.8086, 0.0571], ["S", 0.1785, 0.4756, 0.9975], ["S", 0.1764, 0.4735, 0.1167], ["W", 0.5119, 0.3087, 0.0577], ["S", 0.1775, 0.9739, 0.9993], ["S", 0.1788, 0.9757, 0.1184], ["W", 0.6782, 0.6419, 0.057], ["S", 0.345, 0.3094, 0.9987], ["S", 0.3462, 0.3104, 0.1175], ["W", 0.8443, 0.9755, 0.0574], ["S", 0.5116, 0.642, 0.9973], ["S", 0.5136, 0.6431, 0.1166], ["W", 0.678, 0.1421, 0.0573], ["S", 0.3444, 0.8088, 0.9979], ["S", 0.3451, 0.8072, 0.1171], ["W", 0.8445, 0.4747, 0.0576], ["S", 0.5101, 0.1413, 0.998], ["S", 0.5123, 0.1422, 0.1175], ["W", 0.0119, 0.8091, 0.0587], ["S", 0.6779, 0.4747, 0.9977], ["S", 0.6785, 0.4757, 0.1172], ["W", 0.0112, 0.3084, 0.0569], ["S", 0.6784, 0.9757, 0.9974], ["S", 0.6771, 0.9757, 0.1168], ["Al", 0.6596, 0.7131, 0.7946], ["O", 0.4087, 0.5784, 0.3871], ["O", 0.976, 0.1212, 0.2941], ["O", 0.1977, 0.3799, 0.4483], ["O", 0.422, 0.153, 0.2609], ["Al", 0.3377, 0.9949, 0.5727], ["Al", 0.8352, 0.245, 0.5986], ["O", 0.2706, 0.1044, 0.8077], ["Si", 0.4396, 0.6681, 0.7202], ["Al", 0.164, 0.3236, 0.5974], ["Si", 0.395, 0.702, 0.4144], ["O", 0.4606, 0.4657, 0.2771], ["O", 0.7947, 0.5098, 0.6013], ["Al", 0.3208, 0.416, 0.6892], ["O", 0.7941, 0.9477, 0.2202], ["O", 0.894, 0.4349, 0.2955], ["O", 0.8619, 0.5163, 0.7882], ["Al", 0.9951, 0.3881, 0.6796], ["O", 0.3056, 0.1064, 0.6094], ["O", 0.7061, 0.1883, 0.2332], ["Si", 0.8675, 0.9589, 0.2744], ["O", 0.0035, 0.7378, 0.4435], ["O", 0.5979, 0.2989, 0.7607], ["O", 0.2136, 0.8937, 0.871], ["O", 0.235, 0.9329, 0.3167], ["Al", 0.8693, 0.1233, 0.35], ["O", 0.001, 0.4328, 0.6117], ["O", 0.6365, 0.5462, 0.7915], ["Si", 0.765, 0.3613, 0.335], ["O", 0.1803, 0.9329, 0.5358], ["O", 0.8335, 0.8359, 0.7646], ["O", 0.994, 0.3302, 0.7503], ["O", 0.8466, 0.9561, 0.661], ["O", 0.8022, 0.2934, 0.6625], ["O", 0.7583, 0.8165, 0.4431], ["O", 0.3378, 0.2928, 0.7289], ["Al", 0.1535, 0.2567, 0.314], ["O", 0.7431, 0.3771, 0.8781], ["O", 0.2999, 0.7561, 0.3866], ["O", 0.085, 0.0428, 0.7338], ["Al", 0.0398, 0.8467, 0.3222], ["O", 0.5571, 0.8464, 0.4], ["O", 0.1166, 0.578, 0.8201], ["Si", 0.8625, 0.0203, 0.6052], ["Al", 0.3249, 0.9192, 0.3727], ["O", 0.7965, 0.0673, 0.4138], ["Al", 0.5648, 0.8855, 0.3308], ["O", 0.0557, 0.5578, 0.7101], ["O", 0.0087, 0.8062, 0.6934], ["Si", 0.3818, 0.9991, 0.2782], ["Al", 0.4509, 0.1226, 0.4661], ["O", 0.2339, 0.1319, 0.9057], ["O", 0.3401, 0.0339, 0.7156], ["Al", 0.1488, 0.8891, 0.4708], ["Si", 0.0701, 0.3706, 0.4159], ["Al", 0.1353, 0.5144, 0.7615], ["Al", 0.9274, 0.8602, 0.4285], ["O", 0.4724, 0.7556, 0.5714], ["O", 0.4506, 0.9551, 0.6066], ["Si", 0.6939, 0.9194, 0.4427], ["O", 0.5231, 0.328, 0.5671], ["O", 0.135, 0.2683, 0.811], ["O", 0.8076, 0.4342, 0.3931], ["O", 0.1508, 0.3742, 0.665], ["Al", 0.7686, 0.2355, 0.4216], ["Si", 0.7038, 0.4641, 0.7642], ["O", 0.1767, 0.6608, 0.2699], ["Al", 0.2866, 0.324, 0.4866], ["Al", 0.4487, 0.2995, 0.2995], ["Al", 0.9675, 0.6489, 0.7291], ["O", 0.9951, 0.5583, 0.5316], ["O", 0.395, 0.9015, 0.2364], ["Si", 0.1872, 0.0222, 0.8583], ["Al", 0.7249, 0.4063, 0.6545], ["Al", 0.3872, 0.613, 0.5291], ["O", 0.204, 0.2638, 0.2341], ["O", 0.0439, 0.259, 0.3693], ["O", 0.1785, 0.2219, 0.5396], ["O", 0.4575, 0.0346, 0.5212], ["Si", 0.8207, 0.4656, 0.5451], ["Al", 0.1246, 0.7407, 0.8365], ["O", 0.2945, 0.2415, 0.3346], ["O", 0.7769, 0.5288, 0.7069], ["O", 0.5415, 0.749, 0.7664], ["Si", 0.4209, 0.2694, 0.6139], ["O", 0.6179, 0.3457, 0.3205], ["O", 0.0807, 0.5116, 0.3854], ["Al", 0.1682, 0.9319, 0.7314], ["O", 0.2059, 0.7066, 0.5982], ["O", 0.4762, 0.9879, 0.3294], ["Al", 0.3776, 0.7797, 0.6236], ["Si", 0.8736, 0.9302, 0.82], ["O", 0.2265, 0.4437, 0.2996], ["O", 0.2126, 0.4917, 0.5583], ["Al", 0.34, 0.7212, 0.2457], ["Al", 0.3123, 0.4458, 0.2376], ["O", 0.0124, 0.6819, 0.3447], ["O", 0.018, 0.9597, 0.8462], ["Al", 0.2021, 0.1893, 0.7717], ["O", 0.3486, 0.5968, 0.2073], ["O", 0.4124, 0.2644, 0.4739], ["Al", 0.403, 0.5529, 0.3226], ["O", 0.6394, 0.9402, 0.4953], ["O", 0.7713, 0.216, 0.351], ["Si", 0.1037, 0.5563, 0.5737], ["Si", 0.9768, 0.2413, 0.8041], ["O", 0.4359, 0.4871, 0.5119], ["O", 0.7456, 0.9493, 0.3179], ["O", 0.5963, 0.1685, 0.4325], ["Al", 0.4478, 0.2109, 0.7224], ["O", 0.9752, 0.6305, 0.8776], ["O", 0.3311, 0.349, 0.6245], ["O", 0.7283, 0.0442, 0.5898], ["Al", 0.9247, 0.4683, 0.8435], ["O", 0.7359, 0.8152, 0.8494], ["Al", 0.5613, 0.953, 0.5517], ["O", 0.3003, 0.9811, 0.4318], ["O", 0.5329, 0.2986, 0.662], ["O", 0.9251, 0.9552, 0.566], ["Al", 0.9694, 0.5907, 0.4039], ["O", 0.1006, 0.7837, 0.7743], ["O", 0.9897, 0.9198, 0.3696], ["O", 0.9735, 0.1945, 0.6037], ["O", 0.7309, 0.4919, 0.5016], ["O", 0.9333, 0.323, 0.4505], ["O", 0.8726, 0.0723, 0.8032], ["O", 0.392, 0.7589, 0.687], ["O", 0.4603, 0.7283, 0.2984], ["O", 0.9398, 0.8632, 0.2733], ["O", 0.7767, 0.2995, 0.5475], ["O", 0.2937, 0.5298, 0.7444], ["O", 0.4818, 0.5755, 0.6842], ["O", 0.9225, 0.3096, 0.846], ["Al", 0.5508, 0.4146, 0.5105], ["O", 0.366, 0.6855, 0.4737], ["O", 0.0557, 0.986, 0.47], ["Al", 0.063, 0.5625, 0.3147], ["Al", 0.9261, 0.9082, 0.7064], ["Al", 0.0845, 0.0327, 0.5351], ["H", 0.8073, 0.8901, 0.1955], ["H", 0.625, 0.201, 0.2317], ["H", 0.7846, 0.2813, 0.2403], ["H", 0.1433, 0.2038, 0.2077], ["H", 0.6831, 0.4174, 0.8828], ["H", 0.2291, 0.2153, 0.8983], ["H", 0.971, 0.6508, 0.9131], ["H", 0.6861, 0.2759, 0.8754]]}, "definitions": "The barrier for holes is the channel's valence edge less the insulator's, and that for electrons is the insulator's conduction edge less the channel's. By our own rule, the glass's valence edge passes over one filled level for every 20 anions, which in oxides usually puts it 0.2 to 0.7 eV under the highest, and with nitrogen can put it further. Its conduction edge passes over up to as many empty levels that are spread over fewer than ten atoms.", "run_times": ["r²SCAN and HSE06 on the channel in our DFT code, 2 runs (3 to 12 atoms): 22 to 28 s each on 16 vCPUs (AMD EPYC, Intel Xeon).", "melt, quench and vibrations of the glass with PET-MAD, 6 runs (122 atoms): 1,939 to 2,261 s each on 4 vCPUs (AMD EPYC, Intel Xeon).", "r²SCAN relaxation of the glass in our DFT code, 6 runs (122 atoms): 97 to 336 s each on 16 vCPUs (AMD EPYC, Intel Xeon).", "levels of the glass in our DFT code, once with HSE06 and twice with dielectric-dependent PBE0, 6 runs (122 atoms): 254 to 381 s each on 16 vCPUs (Intel Xeon).", "melt and quench of the film with PET-MAD, 16 runs (147 atoms): 2,359 to 2,968 s each on 4 vCPUs (AMD EPYC).", "relaxation of the sheet on the film with PET-MAD and D3, 16 runs (183 atoms): 228 to 1,044 s each on 4 vCPUs (AMD EPYC, Intel Xeon).", "r²SCAN+rVV10 relaxation of the stack in our DFT code, 16 runs (183 atoms): 60 to 140 s each on 16 vCPUs (AMD EPYC, Intel Xeon)."]}